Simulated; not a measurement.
{"formula": "AgBiMo2O8", "space_group": "I-4m2", "property": "band gap", "method": {"name": "HSE06, without phonons or spin–orbit coupling, but for the values that name the coupling", "program": "dft", "known_error": "In our tests on 25 oxides of early transition metals to which it gave 2 to 4 eV, HSE06 missed the measured gap, mostly an edge of absorption, by 0.4 eV on average, and was usually too wide."}, "notes": ["HSE06's band edges were sought on its k-mesh, at points where the ground state's bands lie at or near their edges, and where its own levels pointed to a narrower gap. So a place that symmetry doesn't fix is usually taken from those bands, and is only rough.", "The change that spin–orbit coupling makes to the gap is from HSE06 made self-consistent with it.", "Coordinates of k are in the reciprocal axes of the conventional cell."], "values": {"band_gap_eV": 3.37, "gap_type": "indirect", "valence_top_at": "near k = (0, 0, 0.29)", "conduction_bottom_at": "near k = (0, 0, 0.53)", "least_direct_gap_eV": 3.45, "least_direct_gap_at": "near k = (0.02, 0, 0.47)", "band_gap_with_spin_orbit_eV": 2.94, "least_direct_gap_with_spin_orbit_eV": 3.03}, "structure": {"cell": {"a": 7.449, "c": 6.644}, "sites": [["Ag", "2a", 0, 0, 0], ["Bi", "2c", 0, 0.5, 0.25], ["Mo", "2b", 0, 0, 0.5], ["Mo", "2d", 0, 0.5, 0.75], ["O", "8i", 0.1946, 0, 0.6519], ["O", "8i", 0.3165, 0, 0.0795]], "relaxed_in": "r²SCAN", "starting_structure": "a calculated one from the Alexandria database"}, "ground_state": {"method": "r²SCAN", "program": "dft", "energy_above_hull_meV_per_atom": 61, "band_gap_eV": 2.25, "band_gap_with_spin_orbit_eV": 1.87, "magnetic_order": "none"}, "notes_on_the_results": {"notes": ["At their nearest, the two edges' k-points lie 0.23 Å⁻¹ apart.", "The remaining notes are on the crystal's structure and ground state.", "The crystal lies 61 meV per atom above another structure of this formula, one from OQMD in space group I-4."]}, "run_times": {"this_property": ["HSE06 single point with band energies, 2 runs (12 atoms): 17 s (3×3×3 k-mesh, bands at 3 k-points) and 20 s (45 k-points, bands at 7 k-points) on 16 vCPUs (AMD EPYC).", "HSE06+SOC single point with band energies (12 atoms, 3×3×3 k-mesh, bands at 3 k-points): 88 s on 16 vCPUs (AMD EPYC).", "Together these used 33 vCPU-minutes."]}}